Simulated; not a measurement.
{"formula": "BaLa2O4", "space_group": "Fd-3m", "property": "spin–orbit splittings at the band edges", "method": {"name": "r²SCAN with spin–orbit coupling", "program": "dft", "known_error": "In our tests on 11 semiconductors with no atom heavier than tellurium, r²SCAN's split-off energies were typically 5% under the measured ones (in Carrier and Wei, arXiv:cond-mat/0403409), while its gaps are usually too narrow, and its spin splittings have had only one test against measurement (Sakano et al., arXiv:1205.3005)."}, "notes": ["The bands, and so the gap, were made self-consistent with spin–orbit coupling, with no atom moved.", "The crystal has an inversion, which with time reversal keeps every level twofold, so no band's spins are split.", "The remaining notes are on the crystal's structure and ground state.", "The gap in r²SCAN is typically 20 to 30% too narrow, by our tests."], "caution": "The crystal's structure or ground state is in some doubt; see the notes after the results.", "structure": {"origin_choice": 2, "cell": {"a": 10.492}, "sites": [["Ba", "8a", 0.125, 0.125, 0.125], ["La", "16d", 0.5, 0.5, 0.5], ["O", "32e", 0.2679, 0.2679, 0.2679]], "relaxed_in": "r²SCAN", "starting_structure": "a calculated one from the Materials Project"}, "values": {"r²SCAN_gap_without_the_coupling_eV": 3.95, "r²SCAN_gap_with_the_coupling_eV": 3.92, "valence_top_at": "Γ", "conduction_bottom_at": "Γ", "valence_split_off_energy_eV": 0.031, "valence_spin_splitting_meV": 0, "valence_spin_splitting_coefficient_α_eV_Å": 0, "conduction_spin_splitting_meV": 0, "conduction_spin_splitting_coefficient_α_eV_Å": 0}, "ground_state": {"method": "r²SCAN", "program": "dft", "energy_above_hull_meV_per_atom": 22, "magnetic_order": "none"}, "notes_on_the_results": {"notes": ["Without the coupling, the valence edge at Γ is a threefold level. With it, the edge there is fourfold, counting spins, and a twofold level lies 31 meV lower, which is the split-off energy.", "Without the coupling, the conduction edge isn't a threefold level that lies clear of the other bands, so it gets no split-off energy.", "The remaining notes are on the crystal's structure and ground state.", "The crystal lies 22 meV per atom above another structure of this formula, one from the Materials Project in space group Pnma."]}, "run_times": {"this_property": ["r²SCAN+SOC single point with band energies (14 atoms, 3×3×3 k-mesh, with a search for the band edges over many further k-points): 8 s on 16 vCPUs (AMD EPYC)."]}}